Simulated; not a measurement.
{"formula": "Sc5CO5", "space_group": "C2/m", "property": "optical response and colour of a metal", "method": {"name": "r²SCAN", "program": "dft", "known_error": "In our tests on 21 metals, its reflectance near 633 nm missed the measured one by 4 percentage points in the median, but by 19 to 28 in copper, TiN and AuAl₂, and in an earlier test by 38 in VN."}, "notes": ["The spectrum is that of independent particles, without local fields or spin–orbit coupling. The free electrons' damping isn't calculated, but taken as 0.1 eV. The transitions between bands are smeared by 0.1 eV, and their lifetimes, which would smooth peaks and dips, are left out.", "A reflectance is a flat surface's at normal incidence, and the colour is that of its mirror reflection in daylight. They and ε are means over polarisations. The film is free-standing and has that mean ε, and the sunlight is AM1.5G. The sphere is far smaller than the wavelength, and a value for a range is a mean over photon energy. The dip is the lowest clear local minimum from 390 to 750 nm, and its place is only rough.", "The lowest plasmon is taken as the first energy at which ε₁ rises through zero with an ε₂ under 2, or under 5 if that zero is sharp. The strongest peak of energy loss can lie far higher."], "structure": {"cell": {"a": 10.04, "b": 4.389, "c": 6.29, "beta": 108.81}, "sites": [["Sc", "2a", 0, 0, 0], ["Sc", "4i", 0.335, 0, 0.6665], ["Sc", "4i", 0.3456, 0, 0.1794], ["C", "2b", 0, 0.5, 0], ["O", "2d", 0, 0.5, 0.5], ["O", "4i", 0.1783, 0, 0.8515], ["O", "4i", 0.1804, 0, 0.328]], "relaxed_in": "r²SCAN", "starting_structure": "a calculated one from the Alexandria database"}, "values": {"unscreened_plasma_energy_of_free_electrons_eV": 3.34, "least_unscreened_plasma_energy_over_polarisations_eV": 2.78, "polarisation_of_plasmon_and_onset": "in the direction in which the crystal conducts best", "lowest_plasmon_eV": 1.62, "interband_onset_eV": null, "width_of_clear_window_above_plasmon_eV": 0.81, "reflectance_percent": {"450 nm": 19, "550 nm": 12, "633 nm": 8, "650 nm": 8}, "permittivity_at_633_nm": {"ε1": 2.8, "ε2": 1.1}, "dip_in_reflectance": {"wavelength_nm": 720, "reflectance_percent": 6}, "interband_ε2": {"0.5 eV": 2.4, "0.75 eV": 0.67, "1 eV": 0.46, "1.25 eV": 2.3, "1.5 eV": 1.2, "2 eV": 0.95, "3 eV": 3.3, "5 eV": 2.8}, "colour_CIELAB": {"L*": 41, "a*": -3, "b*": -15, "C*": 16}, "sunlight_absorbed_by_an_opaque_piece_percent": 66, "daylight_through_a_10_nm_film_percent": 87, "width_of_hyperbolic_range_eV": 0.14, "absorption_of_a_small_sphere_in_water_um2_per_um3": {"400 to 700 nm": 6.9, "700 to 1350 nm": 23}, "mean_interband_ε2_from_800_to_2500_nm": 1.3}, "ground_state": {"method": "r²SCAN", "program": "dft", "energy_above_hull_meV_per_atom": 57, "magnetic_order": "none"}, "notes_on_the_results": {"notes": ["The free electrons' plasma energy is 3.34 eV (3.8 along b, 3.3 at 54° from a and 2.8 at 35° from c). The plasmon is given for light polarised in the direction in which the crystal conducts best. With the transitions between bands, the lowest plasmon lies at 1.62 eV, where that polarisation's ε₁ rises through zero and ε₂, with the free electrons' part, is 0.44.", "Up to 8 eV, the mean ε₂ of the transitions between bands has local peaks of 2.4 at 1.3 eV, 3.7 at 3.3 eV and 6.0 at 6.4 eV. For light polarised in the direction in which the crystal conducts best, the ε₂ of the transitions between bands is already over 1 at 0.3 eV, the lowest energy that is looked at, so no onset is given. But it falls under 1 higher up. Counting only energies below 5 eV, it stays there longest from 0.68 eV, and that stretch ends at 2.43 eV. It stays under 1 from the plasmon up to 2.43 eV, which is a clear window of 0.81 eV.", "At 633 nm, depending on the polarisation, the reflectance runs from 5 to 14%, a contrast of 9 points.", "Between 0.5 and 5 eV, a small sphere of it in water absorbs with its most prominent peak at 1.31 eV, where its cross-section for each volume is 74 μm² per μm³ and ε is −3.5 + 0.78i for the polarisation that absorbs most. The sphere's plasmon needs ε₁ near −3.5 and a small ε₂.", "From 1.01 eV to 1.15 eV the crystal is hyperbolic: ε₁ is negative for one polarisation and positive for another, and in both larger in size than ε₂. The loss matters least at 1.07 eV, where ε is −8.1 + 1.4i along b and 3.2 + 2.4i at 31° from c. Its lower end is set by the positive ε₁, and just beyond it ε is 1.5 + 1.5i at 32° from c. Its upper end is set by the positive ε₁, and just beyond it ε is 4.4 + 4.5i at 29° from c.", "The remaining notes are on the crystal's structure and ground state.", "The ground state's Fermi level lies about 0.9 eV above a gap of about 1.0 eV, with 1 electron between them for every 11 atoms."]}, "run_times": {"this_property": ["r²SCAN single point with independent-particle optics (11 atoms, 480 k-points, 240-point k-mesh for the optics, 115 bands, k·p interpolation between the k-points): 32 s on 16 vCPUs (AMD EPYC)."]}}